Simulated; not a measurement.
{"formula": "Cr4O7", "space_group": "P-1", "property": "plasma frequency and Fermi velocity", "method": {"name": "r²SCAN+U (U = 1 eV on Cr)", "program": "The DFT code and BoltzTraP2 26.3.1", "known_error": "In our tests on 28 metals, its plasma frequencies missed the measured ones by 13% in the median and were mostly too high, most of all in the magnets Fe and FeSn, at 1.7 and 2.6 times the measured."}, "notes": ["BoltzTraP2 interpolated the bands from 1327 irreducible k-points. The sums over the Fermi surface are at 300 K, without spin–orbit coupling. The plasma frequency is Drude's, unscreened. All electrons are taken to have one mean free path λ, which isn't calculated. Correlations that make electrons heavier are left out.", "These figures depend on the U, and this method can leave a real Mott insulator metallic.", "These are the figures of the magnetic order that is given, and can change much with that order.", "The remaining notes are on the crystal's structure and ground state.", "r²SCAN+U can choose the wrong magnetic order, or give one to a crystal that really has none."], "caution": "Some of these results are doubtful; see the notes after them.", "values": {"plasma_frequency_eV": 0.79, "rms_fermi_velocity_1e5_m_per_s": 1.04, "resistivity_times_mean_free_path_1e-16_ohm_m2": 87.4, "lowest_plasma_frequency_eV": 0.59, "highest_plasma_frequency_eV": 1.07, "resistivity_times_mean_free_path_along_best_axis_1e-16_ohm_m2": 54.8, "resistivity_times_mean_free_path_along_worst_axis_1e-16_ohm_m2": 132, "spin_polarisation_of_current_percent": 100}, "structure": {"cell": {"a": 5.395, "b": 6.699, "c": 6.977, "alpha": 63.97, "beta": 71.7, "gamma": 77.18}, "sites": [["Cr", "2i", 0.179, 0.096, 0.2671], ["Cr", "2i", 0.1853, 0.0907, 0.7677], ["Cr", "2i", 0.2809, 0.6278, 0.5934], ["Cr", "2i", 0.286, 0.635, 0.0844], ["O", "2i", 0.0267, 0.1743, 0.016], ["O", "2i", 0.0818, 0.389, 0.2625], ["O", "2i", 0.1658, 0.7764, 0.3045], ["O", "2i", 0.2085, 0.944, 0.5694], ["O", "2i", 0.3662, 0.3399, 0.5841], ["O", "2i", 0.3969, 0.5279, 0.8508], ["O", "2i", 0.464, 0.8955, 0.8768]], "relaxed_in": "r²SCAN+U (U = 1 eV on Cr)", "starting_structure": "a calculated one from the Open Quantum Materials Database"}, "ground_state": {"method": "r²SCAN+U", "program": "dft", "energy_above_hull_meV_per_atom": 15, "magnetic_order": "ferromagnetic"}, "notes_on_the_results": {"notes": ["The plasma frequency is 1.07 eV at 17° from [11−1], 0.63 at 21° from [1−11] and 0.59 at 16° from [1−1−1], with a root mean square of 0.79.", "The resistivity times λ is 54.8 × 10⁻¹⁶ Ω m² at 18° from [11−1], 118 at 16° from [1−11] and 132 at 11° from [1−1−1], with a harmonic mean of 87.4.", "The mean plasma frequency is 0.79 eV for the majority spin and 0.00 eV for the minority spin, which add in squares. In these sums the two spins have 0.22 and 0.00 states per eV and atom. With one relaxation time, the current's spin polarisation is 100%, in favour of the majority spin.", "In this method it has few carriers, whose number rests on a slight overlap of the bands, so these figures are only rough.", "The remaining notes are on the crystal's structure and ground state.", "The crystal comes out as a metal with its U, which suits insulators: a U favours moments, and an order of charges or orbitals that would open a gap can be missed."]}, "run_times": {"this_property": ["r²SCAN+U single point with band energies, 8 runs (22 atoms, 441 k-points, spin-polarised): from 63 s (bands at 190 k-points) to 95 s (bands at 442 k-points) on 16 vCPUs (AMD EPYC), summing to 11 min.", "BoltzTraP2, band interpolation and Boltzmann transport, 3 runs (22 atoms, 8 bands): from 5 s (190 irreducible k-points) to 7 s (1,327 irreducible k-points) on 4 vCPUs (AMD EPYC), summing to 17 s.", "Together these used 2.9 vCPU-hours."]}}